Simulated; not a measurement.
{"fragment": "CH3CH2CHC", "formula": "C4H6", "face": "TiSi(210)", "about": "Part of a network of reactions for the thermal atomic layer deposition of TiSi on itself. The slab was cut from the crystal at rev-vdW-DF2's lattice (a = 6.520, b = 3.632, c = 4.994 Å), and is 8.2 Å thick, with its lowest 56% of atoms held and Si outermost. In rev-vdW-DF2 it had the lowest surface energy of 38 endings of 9 low-index faces that aren't polar, each in its smallest cell, at chemical potentials midway between those of the film's equilibria with its two neighbouring solids. In rev-vdW-DF2's tests of this slab with Cl, CO and an adatom, a finer k-mesh than the energies' moved an energy of adsorption by up to 0.005 eV (0.3%), a wider cell (where the site was the same) by 0.006 eV (0.4%), and more held layers by 0.03 eV (1.6%), where the percentages are of those energies' mean size.", "method": "Plane-wave PAW DFT. rev-vdW-DF2 made the structures and vibrations, from starts that learned potentials proposed, and r²SCAN+rVV10, optB88-vdW and RPBE are single points on those structures. optB88-vdW is close kin to rev-vdW-DF2, so their agreement shows little, and RPBE has no dispersion, so it binds large fragments too weakly. A star marks what is adsorbed. Each fragment is alone in its cell on a clean face, where a film that grows is crowded and rough. Energies are electronic, with no zero-point energy unless they say so. The slab is Ti32Si32, with its lowest 36 atoms held, in a cell of 0.97 nm² by 25 Å, with a dipole correction. Its k-mesh is 2×2 shifted for structures and 3×3 shifted for energies, which are extrapolated from a Gaussian smearing of 0.2 eV. Each energy had a search for lower electronic states. rev-vdW-DF2's also tested for a magnet, and the other methods have spin only where it found one. Free molecules and solids were relaxed in rev-vdW-DF2 too, in cells and meshes of their own, and each method has one cutoff for them and the slab. Atoms count as bonded within 1.22 times the sum of their covalent radii plus 0.1 Å, and hollows of different stacking aren't told apart. Wavenumbers are with the slab held still, so by the reduced mass the stretch of a bond to one of its atoms is too low, by up to about half where that atom is much the lighter.", "search": "The learned potential PET-MAD relaxed 112 starts, which were made by docking it at random sites. It then tried 64 changes to the lowest. Another learned potential relaxed 144 more starts. DFT relaxed 5 of the proposed structures.", "known_errors": ["Against 9 binding energies of H, O and small molecules on Ru, Rh and Ir, derived from measurements, the mean absolute error was 0.33 eV (29% of the mean size) in rev-vdW-DF2, 0.49 (43%) in r²SCAN+rVV10, 0.33 (29%) in optB88-vdW and 0.29 (25%) in RPBE. In rev-vdW-DF2, all of them were too strong. RPBE's error is mostly that of NH₃ and two alkanes, which it binds too weakly or not at all. In rev-vdW-DF2, 7 differences between them of over 0.2 eV (0.61 on average) were 25% off, and 100% had the right sign. So rev-vdW-DF2 missed our pass mark (0.2 eV and 25%, with differences under 50% off and 85% right in sign). Trends between faces are barely tested. No measured case had a halogen, a precursor or a large ligand, or was on Mo or a compound.", "A random 75 early fragments were searched again, about three times as hard and from another seed. In rev-vdW-DF2 that found a state over 0.1 eV lower (3% of a mean formation energy) in 6 of them, by at most 0.8 eV. The larger ones among them had had about 50 to 65 starts on PET-MAD, where later ones have 112."], "formation_energy_eV": {"reaction": "4 CH4(g) → CH3CH2CHC* + 5 H2(g)", "rev-vdW-DF2": 3.24, "r²SCAN+rVV10": 3.71, "optB88-vdW": 3.19, "RPBE": 4.58, "range": "1.39 eV, 38% of their mean size (0.52 eV without RPBE)", "signs": "agree"}, "in_rev-vdW-DF2": {"bonded": "C to 1 Si and 2 Ti; C to 1 Ti", "bonds_to_the_slab_Å": {"C1–Si(s)": [1.91], "C1–Ti(s)": [2.07, 2.24], "C2–Ti(s)": [2.61]}, "own_bonds_Å": {"C1–C2": 1.38, "C2–C4": 1.51, "C4–C7": 1.53}, "bader_charge_e": -1.29, "bader_charges_e": {"C1": -1.25, "C2": -0.1, "C4": 0.06, "C7": 0.04}, "work_function_eV": {"clean": 4.59, "with_it": 4.11}, "d_band_centre_of_the_bonded_atoms_when_clean_eV": 1.05, "largest_move_of_a_slab_atom_Å": 0.18, "wavenumbers_cm-1": "40 88 109 201 214 237 360 402 425 567 739 764 852 998 1030 1084 1218 1229 1292 1333 1383 1410 1419 1426 2839 2887 2946 2958 2972 3019", "poses_and_their_eV_above_it_on_the_structures_mesh": [["C to 1 Si and 2 Ti; C to 1 Ti", 0.0], ["C to 1 Si and 2 Ti; C to 1 Ti", 0.02]], "structure_Å": "C1 0.00 0.00 0.87; C2 -0.07 1.03 1.79; H3 -1.07 1.34 2.12; C4 1.06 1.49 2.68; H5 2.00 1.05 2.33; H6 0.85 1.06 3.68; C7 1.23 3.00 2.84; H8 1.91 3.23 3.68; H9 1.69 3.45 1.94; H10 0.27 3.52 3.01; Ti(s) -0.18 1.51 -0.78; Ti(s) -0.81 -1.49 -0.32; Si(s) 1.62 -0.60 0.05"}, "run_times": ["a search for a fragment's poses with the learned potential PET-MAD (74 atoms): 450 s on 16 vCPUs (AMD EPYC).", "relaxations with a learned potential, and not DFT (74 atoms): 34 s on one shared H100.", "rev-vdW-DF2 relaxation of a slab, 6 runs (64 to 74 atoms): 52 to 308 s each on 16 vCPUs (AMD EPYC, Intel Xeon).", "rev-vdW-DF2 single point on a slab, with a search for lower electronic states, 3 runs (64 to 74 atoms): 60 to 227 s each on 16 vCPUs (AMD EPYC, Intel Xeon).", "r²SCAN+rVV10 single point on a slab, with a search for lower electronic states, 2 runs (64 to 74 atoms): 346 to 469 s each on 16 vCPUs (Intel Xeon).", "optB88-vdW single point on a slab, with a search for lower electronic states, 2 runs (64 to 74 atoms): 36 to 72 s each on 16 vCPUs (AMD EPYC, Intel Xeon).", "RPBE single point on a slab, with a search for lower electronic states, 2 runs (64 to 74 atoms): 29 to 32 s each on 16 vCPUs (AMD EPYC, Intel Xeon).", "rev-vdW-DF2 force constants of an adsorbate by finite differences in the DFT code, 2 runs (74 atoms): 339 to 913 s each on 16 vCPUs (AMD EPYC, Intel Xeon)."]}